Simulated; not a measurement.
{"material": "amorphous SiO₂/largely crystalline HfO₂ with an oxide layer of 75% Be and 25% Th", "family": "dipole layers between amorphous silica and largely crystalline hafnia", "design": {"dopant": "Be", "codopant": "Th", "share": 25}, "added_cations_1e14_per_cm2": {"Be": 5.44, "Th": 1.81}, "method": "Learned potentials made this structure. NEP89 quenched the two films, and PET-MAD relaxed them, and then, with every mass set to 25 u, melted the middle of the stack at 5000 K, held it at 3200 K for 4.5 ps, cooled it to 1400 K in 9 ps and then to 100 K, and relaxed it. r²SCAN at 500 eV (PAW, Γ point, dipole correction) then relaxed it for up to 12 steps, towards 0.12 eV/Å. Atoms tagged 0 stayed where the potentials put them, and those tagged 2 moved as one body. The undoped stacks' and crystalline oxides' values were calculated beforehand in the DFT code, with the same PAW files. A threshold shift is the vacuum step of a blank, which is the same stack with a layer of HfO₂, less this stack's.", "check_against_measurements": "This method missed its check: for six elements, differences between mean shifts were 0.32 V off, where 0.25 was allowed and predicting no change gives 0.44. That supports a large change's direction, and not its size. The other quantities are unchecked. No measured shift was compared for Be. No measured shift was compared for Th.", "limits": "There is no silicon channel, gate metal or fixed charge, and the layer was put at the interface by hand. The potentials have no explicit long-range electrostatics. PET-MAD's energies favour large dipoles more than r²SCAN's do, so it probably exaggerates differences between layers. The slab's free faces can set its gap. The melt's height is fixed by an assumed volume for each oxide, which the added thickness mostly repeats.", "note": "This is one small glass. Its step scatters from glass to glass by 0.6 to 1.2 V, depending on the layer, so only the mean of many is a prediction. A state's shares are as the DFT code divides it among the atoms, and another division would give other shares.", "zero_of_the_shifts": "The blank only adds HfO₂ to HfO₂, which should shift nothing, yet its vacuum step lies 0.26 ± 0.05 V from that of the stack with no layer, for an unknown cause. So the zero of these shifts is unsure by about that much, and those from the blank were mostly more negative than the measured ones. This layer's mean shift is negative from the blank and positive from the stack with no layer, so the calculation doesn't show which way it moves a threshold.", "threshold_shift_of_all_cells_V": {"mean": -0.109, "standard_error": 0.065, "cells": 127, "mean_from_the_stack_with_no_layer": 0.157}, "r2SCAN": {"vacuum_step_hafnia_less_silica_eV": -1.737, "slab_gap_eV": 4.216, "highest_filled_state_shares": {"Si": 0.04, "O": 0.93, "Hf": 0.0, "Be": 0.02, "Th": 0.0}, "lowest_empty_state_shares": {"Si": 0.0, "O": 0.39, "Hf": 0.61, "Be": 0.0, "Th": 0.0}, "threshold_shift_V": 0.209, "largest_force_left_eV_per_angstrom": 0.05, "dopants": {"Be": {"effective_coordination_number": 3.27, "oxygen_bond_angstrom": 1.58, "share_of_its_oxygens_on_Si": 0.43, "share_of_its_oxygens_on_Hf": 0.5}, "Th": {"effective_coordination_number": 5.43, "oxygen_bond_angstrom": 2.321, "share_of_its_oxygens_on_Si": 0.5, "share_of_its_oxygens_on_Hf": 0.67}}, "Si_O_Si_bridges": 42, "oxygens_on_one_Si": 12, "O_O_bonds": 0}, "structure_from_the_learned_potentials": {"cell_angstrom": [10.5, 10.5, 28.0], "elements": "Si O O O O O O O O O Si O Si O O Si Si Si O O O O Si O O O O O Si O O Si O O O Si Si O O O O O O O O Si O Si O O Si Si Si O Si Si Si Si O O Si O O Si O O O Si O O Si O O O Hf Hf Hf O O Hf Hf O O O O Hf O O O Hf O O Hf O O O Hf O O Hf Hf Hf O Hf O O O O Hf O Hf O O O Hf Hf O O O O Hf O Hf O Hf O O O O Hf O O O O O O O Hf O O O O Hf Hf O Be O Be Be O O O Th O O O O Th O Be Be Be", "tags": "101111111000101100001001001001001111110001001000101111111000110011000111211211111111222211121212121221211221222221112122212122121222112111211222111111111111111111", "positions_angstrom": [[6.479, 4.056, 11.574], [1.604, 3.578, 8.635], [9.014, 1.544, 9.696], [0.076, 3.284, 10.639], [7.106, 8.106, 11.8], [8.274, 9.607, 9.831], [6.812, 10.255, 13.284], [6.018, 4.812, 10.226], [5.58, 9.712, 10.771], [5.848, 6.997, 8.997], [1.526, 3.075, 7.102], [8.261, 9.441, 5.37], [10.066, 2.264, 13.815], [1.726, 1.472, 7.036], [9.584, 8.013, 11.81], [0.604, 8.528, 11.8], [8.939, 3.014, 6.017], [4.393, 4.19, 7.044], [9.164, 0.213, 7.494], [5.529, 4.785, 5.985], [4.426, 1.341, 10.219], [5.599, 0.946, 6.199], [9.341, 0.075, 5.876], [0.968, 9.302, 13.188], [7.541, 5.536, 7.555], [2.897, 3.779, 6.438], [5.19, 3.133, 11.964], [0.413, 10.182, 5.614], [8.28, 0.438, 8.814], [3.467, 6.477, 13.462], [4.138, 5.215, 8.276], [7.196, 8.347, 6.003], [1.804, 7.451, 11.752], [0.586, 1.177, 14.434], [1.364, 1.113, 9.569], [9.223, 2.471, 10.982], [1.6, 10.012, 9.418], [6.791, 4.881, 12.906], [1.435, 9.415, 7.854], [3.192, 10.084, 5.966], [8.231, 4.339, 5.313], [9.602, 1.688, 12.358], [5.116, 2.912, 7.739], [6.744, 0.899, 8.529], [8.375, 6.965, 9.756], [7.1, 5.345, 5.995], [7.702, 2.66, 7.04], [7.386, 6.855, 8.499], [3.014, 9.616, 10.106], [7.171, 6.848, 5.315], [1.446, 2.685, 10.011], [4.9, 5.8, 9.594], [4.03, 2.086, 11.593], [7.852, 3.278, 11.199], [4.457, 10.285, 9.8], [8.352, 8.25, 10.771], [6.029, 9.222, 12.262], [1.708, 10.411, 6.598], [7.702, 8.119, 7.532], [9.097, 1.572, 5.225], [4.443, 1.232, 14.563], [5.855, 1.979, 14.833], [4.488, 10.1, 8.195], [6.295, 1.896, 7.337], [0.543, 9.33, 10.396], [4.488, 10.226, 15.296], [5.653, 8.899, 6.02], [4.717, 10.113, 6.586], [10.487, 3.394, 6.527], [2.607, 2.74, 11.157], [2.743, 6.152, 11.997], [3.808, 6.122, 10.753], [4.594, 6.038, 22.775], [3.729, 7.925, 16.608], [5.131, 6.162, 17.232], [6.032, 9.541, 21.248], [10.241, 2.561, 17.663], [6.36, 4.51, 17.095], [8.925, 7.827, 17.013], [7.737, 0.666, 18.633], [2.248, 7.721, 18.417], [1.072, 6.094, 19.16], [6.113, 2.563, 18.977], [0.908, 7.506, 16.915], [2.152, 6.04, 22.724], [0.782, 2.54, 21.243], [9.844, 9.54, 22.775], [4.918, 0.791, 20.957], [6.261, 6.047, 19.116], [7.606, 0.461, 14.945], [8.826, 9.494, 18.826], [10.166, 7.79, 20.96], [5.012, 9.6, 17.344], [4.919, 7.789, 20.962], [4.702, 8.747, 13.027], [10.168, 4.291, 20.959], [10.145, 9.383, 17.029], [2.152, 2.54, 22.716], [5.125, 5.628, 15.295], [8.698, 4.288, 22.352], [6.035, 2.54, 21.253], [7.573, 4.218, 18.657], [9.844, 6.039, 22.775], [7.668, 7.765, 18.645], [8.86, 3.911, 17.007], [4.918, 4.289, 20.961], [2.194, 0.788, 20.761], [8.869, 5.807, 15.287], [0.783, 6.041, 21.249], [2.152, 9.544, 22.722], [3.446, 4.287, 22.349], [7.403, 2.542, 22.731], [7.446, 4.285, 20.768], [6.78, 0.184, 16.799], [2.223, 4.452, 18.659], [9.905, 5.952, 16.933], [7.446, 0.795, 20.768], [4.226, 1.036, 17.913], [7.445, 7.79, 20.767], [4.593, 9.539, 22.772], [3.446, 0.788, 22.347], [1.236, 2.566, 19.176], [6.032, 6.038, 21.251], [8.783, 2.485, 19.087], [3.447, 7.788, 22.35], [7.402, 9.543, 22.722], [3.489, 9.346, 18.71], [2.196, 4.291, 20.762], [6.257, 9.609, 19.1], [8.697, 7.789, 22.351], [9.846, 2.538, 22.772], [10.166, 0.789, 20.957], [0.211, 3.693, 13.999], [2.774, 4.36, 14.865], [4.593, 2.537, 22.775], [3.682, 3.51, 17.468], [9.276, 0.845, 17.191], [2.388, 0.626, 18.667], [7.403, 6.041, 22.724], [8.76, 5.939, 18.631], [0.865, 4.338, 17.199], [2.195, 7.789, 20.766], [0.783, 9.54, 21.247], [8.698, 0.789, 22.351], [8.604, 2.214, 14.634], [1.609, 4.28, 13.724], [1.004, 9.55, 18.813], [1.694, 0.968, 15.593], [4.804, 2.468, 18.059], [3.118, 1.845, 15.325], [9.318, 9.829, 15.08], [6.216, 7.853, 17.207], [3.054, 8.552, 14.408], [1.887, 4.883, 12.355], [3.957, 1.151, 12.969], [1.354, 1.346, 17.084], [3.497, 6.054, 18.427], [7.307, 4.35, 14.97], [1.437, 9.806, 15.648], [3.134, 3.299, 15.936], [3.859, 5.386, 14.497], [0.281, 10.085, 14.403]]}, "structure_after_r2SCAN": {"cell_angstrom": [10.5, 10.5, 28.0], "elements": "Si O O O O O O O O O Si O Si O O Si Si Si O O O O Si O O O O O Si O O Si O O O Si Si O O O O O O O O Si O Si O O Si Si Si O Si Si Si Si O O Si O O Si O O O Si O O Si O O O Hf Hf Hf O O Hf Hf O O O O Hf O O O Hf O O Hf O O O Hf O O Hf Hf Hf O Hf O O O O Hf O Hf O O O Hf Hf O O O O Hf O Hf O Hf O O O O Hf O O O O O O O Hf O O O O Hf Hf O Be O Be Be O O O Th O O O O Th O Be Be Be", "tags": "101111111000101100001001001001001111110001001000101111111000110011000111211211111111222211121212121221211221222221112122212122121222112111211222111111111111111111", "positions_angstrom": [[6.401, 4.079, 11.483], [1.604, 3.578, 8.635], [9.005, 1.593, 9.618], [-0.002, 3.348, 10.592], [7.032, 8.136, 11.766], [8.239, 9.63, 9.838], [6.744, 10.348, 13.195], [5.942, 4.78, 10.124], [5.548, 9.816, 10.732], [5.848, 6.997, 8.997], [1.526, 3.075, 7.102], [8.261, 9.441, 5.37], [9.944, 2.397, 13.661], [1.726, 1.472, 7.036], [9.518, 8.062, 11.808], [0.506, 8.632, 11.716], [8.939, 3.014, 6.017], [4.393, 4.19, 7.044], [9.164, 0.213, 7.494], [5.529, 4.785, 5.985], [4.355, 1.431, 10.128], [5.599, 0.946, 6.199], [9.341, 0.075, 5.876], [0.877, 9.473, 13.051], [7.541, 5.536, 7.555], [2.897, 3.779, 6.438], [5.112, 3.182, 11.927], [0.413, 10.182, 5.614], [8.28, 0.438, 8.814], [3.327, 6.582, 13.318], [4.138, 5.215, 8.276], [7.196, 8.347, 6.003], [1.742, 7.603, 11.655], [0.494, 1.347, 14.277], [1.287, 1.155, 9.562], [9.149, 2.519, 10.898], [1.55, 10.064, 9.392], [6.704, 5.016, 12.734], [1.435, 9.415, 7.854], [3.192, 10.084, 5.966], [8.231, 4.339, 5.313], [9.496, 1.703, 12.255], [5.116, 2.912, 7.739], [6.744, 0.899, 8.529], [8.361, 6.973, 9.765], [7.1, 5.345, 5.995], [7.702, 2.66, 7.04], [7.386, 6.855, 8.499], [2.958, 9.708, 10.118], [7.171, 6.848, 5.315], [1.374, 2.722, 10.005], [4.871, 5.836, 9.558], [3.96, 2.14, 11.518], [7.76, 3.279, 11.134], [4.406, 10.358, 9.775], [8.293, 8.27, 10.761], [5.983, 9.285, 12.202], [1.708, 10.411, 6.598], [7.702, 8.119, 7.532], [9.097, 1.572, 5.225], [4.341, 1.345, 14.435], [5.743, 2.104, 14.701], [4.488, 10.1, 8.195], [6.295, 1.896, 7.337], [0.436, 9.379, 10.297], [4.345, 10.348, 15.154], [5.653, 8.899, 6.02], [4.717, 10.113, 6.586], [10.487, 3.394, 6.527], [2.516, 2.777, 11.167], [2.648, 6.274, 11.848], [3.769, 6.245, 10.669], [4.355, 6.218, 22.534], [3.512, 8.058, 16.432], [4.91, 6.31, 17.037], [5.794, 9.721, 21.007], [10.025, 2.741, 17.41], [6.156, 4.655, 16.904], [8.719, 8.018, 16.806], [7.537, 0.843, 18.415], [2.05, 7.893, 18.178], [0.837, 6.266, 18.912], [5.896, 2.735, 18.759], [0.697, 7.684, 16.692], [1.913, 6.22, 22.483], [0.543, 2.72, 21.002], [9.606, 9.72, 22.534], [4.679, 0.971, 20.716], [6.03, 6.225, 18.888], [7.513, 0.626, 14.819], [8.628, 9.681, 18.611], [9.928, 7.97, 20.719], [4.811, 9.746, 17.154], [4.68, 7.969, 20.721], [4.659, 8.792, 12.946], [9.929, 4.471, 20.718], [9.962, 9.546, 16.826], [1.913, 2.72, 22.475], [4.94, 5.736, 15.116], [8.459, 4.469, 22.111], [5.796, 2.72, 21.012], [7.376, 4.397, 18.44], [9.606, 6.22, 22.534], [7.455, 7.951, 18.412], [8.66, 4.116, 16.796], [4.679, 4.469, 20.72], [1.955, 0.968, 20.52], [8.716, 6.008, 15.08], [0.544, 6.221, 21.008], [1.913, 9.724, 22.481], [3.207, 4.468, 22.108], [7.164, 2.723, 22.49], [7.207, 4.466, 20.527], [6.599, 0.324, 16.616], [1.993, 4.625, 18.42], [9.708, 6.144, 16.732], [7.207, 0.975, 20.527], [4.032, 1.207, 17.709], [7.206, 7.97, 20.526], [4.354, 9.719, 22.531], [3.207, 0.968, 22.106], [0.989, 2.751, 18.943], [5.793, 6.219, 21.01], [8.584, 2.66, 18.851], [3.208, 7.968, 22.109], [7.164, 9.723, 22.481], [3.27, 9.525, 18.499], [1.957, 4.472, 20.522], [6.052, 9.77, 18.883], [8.458, 7.969, 22.11], [9.607, 2.718, 22.531], [9.928, 0.969, 20.716], [0.055, 3.846, 13.74], [2.593, 4.464, 14.641], [4.354, 2.717, 22.534], [3.482, 3.684, 17.252], [9.057, 1.025, 16.936], [2.181, 0.809, 18.44], [7.164, 6.221, 22.483], [8.533, 6.132, 18.425], [0.666, 4.515, 16.944], [1.956, 7.97, 20.525], [0.544, 9.72, 21.006], [8.459, 0.969, 22.11], [8.493, 2.389, 14.488], [1.458, 4.406, 13.482], [0.796, 9.739, 18.584], [1.58, 1.121, 15.421], [4.606, 2.64, 17.824], [3.007, 1.981, 15.149], [9.227, 9.99, 14.884], [6.007, 8.004, 16.975], [2.923, 8.694, 14.207], [1.752, 5.017, 12.122], [3.891, 1.166, 12.852], [1.178, 1.56, 16.866], [3.272, 6.213, 18.226], [7.157, 4.532, 14.803], [1.325, 9.981, 15.502], [2.951, 3.435, 15.733], [3.688, 5.484, 14.317], [0.199, 10.255, 14.258]]}, "run_times": ["melt and quench of 2 cells with the learned potential PET-MAD, 64 runs (162 atoms): 2,350 to 7,315 s each on 4 vCPUs (AMD EPYC, Intel Xeon).", "r²SCAN relaxation, 128 runs (162 atoms): 141 to 1,270 s each on 16 vCPUs (AMD EPYC, Intel Xeon).", "HSE06 single point, 4 runs (162 atoms): 645 to 1,052 s each on 16 vCPUs (AMD EPYC, Intel Xeon)."]}